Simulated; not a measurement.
{"material": "amorphous Si₅₅B₂₃Al₂₂ oxynitride with 50% N", "nominal_atomic_percent": {"Al": 9.09, "B": 9.5, "N": 29.34, "O": 29.34, "Si": 22.73}, "how_its_cells_were_made": "The learned potential PET-MAD-S 1.6 cooled 6 melts of about 100 atoms (starting temperature 3900 to 4300 K) at 110 to 120 K/ps, with its pressure corrected to DFT's, to 45% of their starting temperature, and then to 300 K in a few ps. VASP, in r²SCAN+rVV10 without spin, then relaxed each glass's atoms and volume at 0 K. Springs kept the hot anions from pairing. So fast a quench leaves more disorder than a real glass has, and the composition may really crystallise or unmix.", "caution": "Some of these results are doubtful; see the notes after them.", "cell": "Number 2 of 6. One cell's values scatter about the glass's.", "atoms_in_the_cell": {"Al": 9, "B": 9, "N": 30, "O": 30, "Si": 24}, "structure": {"method": "A learned potential's quench, last relaxed in r²SCAN+rVV10 by our DFT code.", "cubic_cell_side_angstrom": 10.538, "positions_angstrom": {"Al": [[4.33, 2.0, 1.86], [0.39, 9.41, 6.66], [5.83, 2.39, 4.56], [2.97, 2.45, 4.08], [5.54, 7.86, 5.23], [0.13, 9.59, 3.92], [0.62, 3.35, 7.9], [8.82, 1.96, 8.65], [3.6, 7.82, 10.24]], "B": [[1.9, 0.59, 2.05], [2.95, 8.03, 5.53], [2.23, 8.49, 7.9], [6.13, 8.0, 9.92], [0.8, 3.94, 2.77], [9.81, 7.27, 5.61], [6.81, 10.36, 8.22], [2.67, 1.65, 0.0], [2.3, 4.21, 5.83]], "N": [[1.17, 7.01, 2.11], [7.97, 6.21, 8.33], [7.27, 1.6, 3.63], [9.5, 5.79, 5.83], [1.04, 4.05, 6.21], [1.42, 9.86, 2.62], [7.19, 8.83, 4.84], [3.48, 2.82, 0.44], [0.3, 0.12, 5.38], [10.13, 1.92, 7.42], [7.52, 10.45, 0.85], [0.14, 4.99, 3.54], [9.55, 1.67, 2.07], [1.46, 1.24, 0.76], [9.44, 8.25, 6.67], [6.32, 8.56, 2.41], [9.01, 9.62, 3.02], [3.47, 4.2, 5.23], [9.45, 2.83, 4.79], [8.61, 6.83, 2.82], [9.87, 9.82, 0.19], [2.96, 5.72, 0.07], [3.99, 8.91, 5.22], [5.53, 0.66, 5.23], [2.01, 8.7, 0.17], [3.69, 7.57, 1.78], [8.28, 0.37, 5.96], [10.5, 7.74, 4.47], [5.27, 8.87, 10.49], [5.14, 6.52, 4.02]], "O": [[3.09, 5.17, 2.88], [5.09, 0.54, 1.51], [2.99, 1.23, 5.29], [8.14, 0.11, 8.76], [4.64, 2.42, 7.84], [1.95, 8.45, 6.51], [3.2, 7.87, 8.49], [7.64, 8.16, 9.97], [2.96, 1.19, 2.66], [3.18, 0.86, 9.56], [2.75, 6.75, 5.12], [7.33, 2.72, 8.25], [5.67, 6.88, 9.32], [1.04, 9.19, 8.4], [10.07, 4.69, 8.37], [8.05, 4.05, 2.57], [4.65, 2.85, 3.35], [5.81, 0.43, 8.82], [8.45, 5.68, 0.44], [3.75, 10.46, 7.3], [1.45, 3.01, 3.47], [5.91, 6.92, 6.63], [0.56, 3.81, 1.39], [6.21, 5.97, 1.69], [1.97, 3.57, 8.98], [10.12, 7.43, 9.7], [5.64, 4.71, 8.09], [9.77, 2.42, 10.04], [6.83, 9.27, 7.42], [6.26, 3.4, 5.9]], "Si": [[9.03, 0.08, 1.69], [8.59, 2.58, 3.25], [4.31, 0.94, 8.39], [2.64, 6.15, 1.68], [8.09, 9.21, 6.3], [8.32, 9.74, 10.13], [5.29, 7.15, 2.46], [4.03, 0.06, 5.67], [7.79, 5.56, 1.96], [3.72, 5.64, 4.34], [10.39, 6.64, 3.16], [0.53, 8.82, 10.01], [9.19, 5.57, 7.44], [10.3, 4.33, 5.06], [5.97, 9.8, 1.24], [0.08, 2.29, 0.87], [7.08, 0.29, 4.73], [9.75, 1.36, 5.86], [6.25, 6.17, 7.97], [8.67, 6.73, 9.81], [2.03, 8.5, 1.84], [6.02, 3.25, 7.47], [2.84, 4.13, 10.18], [7.86, 8.38, 3.23]]}}, "density": {"method": "The volume that VASP's r²SCAN+rVV10 gave after the learned potential's quench.", "known_error": "It was 4% from the measured density (root mean square) in 45 oxide glasses and dense films.", "g_per_cm3": 2.72}, "thermal_conductivity": {"method": "Calculated by the harmonic theory of Allen and Feldman, in r²SCAN+rVV10 without spin, by our plane-wave PAW DFT code. That relaxed the cell's atoms again at its volume, to 0.003 eV/Å, and found its force constants by perturbation theory, at 500 eV and Γ. They were interpolated to 4×4×4 wavevectors, with the long-ranged forces of the Born charges. A mode's diffusivity sums its couplings to the others by the heat flux, and we gave that sum's delta function a Gaussian's standard deviation of 1.7 meV, which is four spacings of the lower half of the modes. The modes have Bose–Einstein statistics, and the structure is frozen at every temperature. Anharmonicity, the long free paths of sound waves, any electrons' heat and a film's interfaces are left out.", "known_error": "It usually reads low, and it failed its check on films. For about 55 bulk oxide glasses at room temperature, it gave a median 0.8 of the measured value, and 0.65 to 1.1 for eight in ten. About a quarter of those were measured as diffusivities, which we multiplied by our own heat capacities. For 19 oxide and nitride films the median was 0.8 too, but that range was 0.5 to 1.6, and it predicted the changes between one laboratory's films no better than assuming none. In–Zn and In–Ga–Zn oxides read 0.45 to 0.75, and no oxide of Hf or Zr could be checked. Other temperatures are nearly unchecked, and the cold values can be much lower still, as Si₃N₄'s was at 100 K.", "at_300_k_w_per_m_k": 1.11, "along_x_y_and_z_at_300_k_w_per_m_k": [1.05, 1.13, 1.15], "by_temperature_w_per_m_k": {"100 K": 0.452, "150 K": 0.696, "200 K": 0.877, "250 K": 1.01, "300 K": 1.11, "400 K": 1.24, "500 K": 1.33, "600 K": 1.38}}, "dielectric_response": {"method": "Perturbation theory in r²SCAN+rVV10 by our DFT code, on a shifted 2×2×2 mesh, with the ions' part from the harmonic modes at Γ. One soft mode can dominate that part in a cell.", "known_error": "These weren't themselves checked against measurements. In 356 oxide cells both constants were a median 2% above those of a method in VASP, whose static constant erred by about 25% against measured oxides. That one was 1.6 to 1.8 times too high for five of nine films with much La or Zr, and only 0.4 to 0.6 of the four highest measured constants, those of Nb₂O₅, SrTa₂O₆, LaLuO₃ and a bismuth borate.", "electronic_dielectric_constant": 3.2, "static_dielectric_constant": 6.61, "mean_born_charges_e": {"Al": 2.82, "B": 2.1, "N": -2.19, "O": -1.85, "Si": 3.2}}, "notes_on_the_results": {"caution": ["In this cell, as last relaxed in r²SCAN+rVV10 by our DFT code, boron has only two neighbours within 2 Å at 1 of 9 sites. The learned potential's fast quench often leaves such atoms, which a real glass needn't have. In r²SCAN+rVV10, cells with them typically have a harmonic mode at 1,800 to 2,100 cm⁻¹, which cells without them lack."]}, "run_times": ["r²SCAN+rVV10 relaxation, perturbation theory with a field and Allen–Feldman sums in our DFT code (102 atoms): 369 s on 16 vCPUs (AMD EPYC)."]}